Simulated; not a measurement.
{"formula": "Ba4GaNb3O12", "space_group": "Im-3m", "property": "plasma frequency and Fermi velocity", "method": {"name": "r²SCAN", "program": "The DFT code and BoltzTraP2 26.3.1", "known_error": "In our tests on 28 metals, its plasma frequencies missed the measured ones by 13% in the median and were mostly too high, most of all in the magnets Fe and FeSn, at 1.7 and 2.6 times the measured."}, "notes": ["BoltzTraP2 interpolated the bands from 47 irreducible k-points. The sums over the Fermi surface are at 300 K, without spin–orbit coupling. The plasma frequency is Drude's, unscreened. All electrons are taken to have one mean free path λ, which isn't calculated. Correlations that make electrons heavier are left out.", "These are the figures of the magnetic order that is given, and can change much with that order.", "The remaining notes are on the crystal's structure and ground state.", "Without a U, r²SCAN can turn an insulating oxide or halide with moments into a metal.", "r²SCAN can give a metal moments that are too large, or that the real one lacks, and can choose the wrong order."], "caution": "The crystal's structure or ground state is in some doubt; see the notes after the results.", "values": {"plasma_frequency_eV": 1.91, "rms_fermi_velocity_1e5_m_per_s": 2.71, "resistivity_times_mean_free_path_1e-16_ohm_m2": 39.5, "spin_polarisation_of_current_percent": 98}, "structure": {"cell": {"a": 8.148}, "sites": [["Ba", "8c", 0.25, 0.25, 0.25], ["Ga", "2a", 0, 0, 0], ["Nb", "6b", 0, 0.5, 0.5], ["O", "12d", 0.25, 0, 0.5], ["O", "12e", 0.2509, 0, 0]], "relaxed_in": "r²SCAN", "starting_structure": "a calculated one from the Alexandria database"}, "ground_state": {"method": "r²SCAN", "program": "dft", "energy_above_hull_meV_per_atom": 52, "magnetic_order": "ferromagnetic"}, "notes_on_the_results": {"notes": ["The mean plasma frequency is 1.90 eV for the majority spin and 0.17 eV for the minority spin, which add in squares. In these sums the two spins have 0.25 and 0.01 states per eV and atom, with root-mean-square velocities of 2.74 and 1.35 × 10⁵ m/s. With one relaxation time, the current's spin polarisation is 98%, in favour of the majority spin.", "The remaining notes are on the crystal's structure and ground state.", "The Nb ions lie on a symmetry axis and, by a rough count from the net moment, may have their d level partly filled, and no run started from a Jahn–Teller distortion that alternates from ion to ion. So r²SCAN could have missed a gap that needs such a distortion, or an order of the orbitals or charges.", "The ground state's Fermi level lies about 0.7 eV above a gap of about 2.6 eV, with 2 electrons between them for every 20 atoms."]}, "run_times": {"this_property": ["r²SCAN single point with band energies, 3 runs (20 atoms, 8×8×8 k-mesh, spin-polarised): from 14 s (bands at 20 k-points) to 70 s (bands at 320 k-points) on 16 vCPUs (AMD EPYC), summing to 1.7 min.", "BoltzTraP2, band interpolation and Boltzmann transport, 2 runs (20 atoms, 6 bands): 3 s (47 irreducible k-points) and 4 s (20 irreducible k-points) on 4 vCPUs (AMD EPYC).", "Together these used 28 vCPU-minutes."]}}